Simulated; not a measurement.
{"formula": "Na2In2GeS6", "space_group": "Cc", "property": "the gap and the moments in a hybrid functional", "method": {"name": "a hybrid functional, starting from the crystal as relaxed in r²SCAN+rVV10", "program": "dft", "settings": {"hybrid": "B3LYP"}, "run_in": "B3LYP", "as_run": ["The DFT code calculated the crystal as relaxed in r²SCAN+rVV10, with no atom moved, in B3LYP, which has 20% exact exchange at every range, with parameters fitted to molecules."], "in_general": "Bands and any moments are made self-consistent in the hybrid from the ground state's magnetic order, with atoms held and without spin–orbit coupling. The less a crystal screens, the more exact exchange it needs. In our tests against 125 nonmagnetic solids' measured gaps, HSE06 was mostly nearer where PBE0 gave under 5 eV, which averaged 0.5 too wide. PBE0 was nearer above. Beyond 6.5 eV both fell short. The DFT code gives the levels and the moments, and our own scripts find the band edges among them."}, "notes": ["The DFT code calculated the crystal as relaxed in r²SCAN+rVV10, with no atom moved, in B3LYP, which has 20% exact exchange at every range, with parameters fitted to molecules."], "structure": {"cell": {"a": 12.164, "b": 7.771, "c": 12.294, "beta": 109.05}, "sites": [["Na", "4a", 0, 0.0754, 0], ["Na", "4a", 0.2203, 0.3023, 0.6684], ["In", "4a", 0.0396, 0.4184, 0.3131], ["In", "4a", 0.3543, 0.0649, 0.0073], ["Ge", "4a", 0.2927, 0.2241, 0.2538], ["S", "4a", 0.02, 0.2758, 0.4832], ["S", "4a", 0.2156, 0.0022, 0.8099], ["S", "4a", 0.2173, 0.2526, 0.0655], ["S", "4a", 0.251, 0.4558, 0.3399], ["S", "4a", 0.4169, 0.1965, 0.626], ["S", "4a", 0.4843, 0.2294, 0.3021]], "relaxed_in": "r²SCAN+rVV10", "starting_structure": "a measured one from the Crystallography Open Database"}, "values": {"band_gap_by_B3LYP_in_eV": 3.66}, "notes_on_the_results": {"notes": ["Band gap (B3LYP): 3.66 eV, direct, at Γ. r²SCAN+rVV10's own gap is 2.71 eV, and direct."]}, "run_times": {"this_calculation": ["B3LYP single point with band energies (22 atoms, 24 k-points, bands at 2 k-points): 78 s on 32 vCPUs (AMD EPYC)."]}}